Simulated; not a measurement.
{"formula": "C2H4Cl2Pt", "space_group": "P-1", "property": "Bader charges", "method": {"name": "r²SCAN+rVV10, with Bader's analysis of the density", "program": "our DFT code", "known_error": "In our tests on over 100 crystals, our DFT code's and VASP's mean charges of an element differed by 0.01 e in the median, and by about 0.3 e at most, in perchlorates, where our DFT code's match a calculation with all the electrons."}, "notes": ["Sites are numbered by element in the order of the structure's list, and are given only where an element's atoms differ by 0.05 e or more.", "A Bader charge is not an oxidation state: in a salt it's usually smaller, and in an alloy it also counts how the atoms share the space.", "Our own script averages the atoms' charges, and gives any maximum of the density on a bond between two like atoms of a non-metal or metalloid to those atoms.", "The values leave out spin–orbit coupling.", "The remaining notes are on the crystal's structure and ground state.", "In a crystal of molecules, the gap in r²SCAN+rVV10 was typically 35 to 45% narrower than by G₀W₀ in our tests.", "With spin–orbit coupling a gap in r²SCAN+rVV10 is usually too narrow, so it needn't be nearer the real one than the gap without."], "caution": "The crystal's structure or ground state is in some doubt; see the notes after the results.", "values": {"mean_charges_e": {"Pt": 0.64, "C": -0.09, "H": 0.1, "Cl": -0.42}, "charges_of_unlike_sites_e": {"Cl1": -0.38, "Cl2": -0.47, "Cl3": -0.39, "Cl4": -0.44, "Cl5": -0.38, "Cl6": -0.47}, "mean_basin_volumes_Å3": {"Pt": 20.0, "C": 10.3, "H": 6.0, "Cl": 27.8}}, "structure": {"cell": {"a": 6.543, "b": 10.033, "c": 11.931, "alpha": 87.53, "beta": 74.96, "gamma": 72.41}, "sites": [["Pt", "2i", 0.0029, 0.1726, 0.4887], ["Pt", "2i", 0.2605, 0.0488, 0.1591], ["Pt", "2i", 0.3212, 0.6983, 0.1894], ["C", "2i", -0.0139, 0.2328, 0.188], ["C", "2i", 0.055, 0.1927, 0.0697], ["C", "2i", 0.1946, 0.282, 0.5414], ["C", "2i", 0.2577, 0.265, 0.42], ["C", "2i", 0.395, 0.4749, 0.8762], ["C", "2i", 0.4503, 0.4719, 0.7546], ["H", "2i", 0.033, 0.863, 0.9665], ["H", "2i", 0.0337, 0.3161, 0.2188], ["H", "2i", 0.0842, 0.3807, 0.583], ["H", "2i", 0.1566, 0.7912, 0.7557], ["H", "2i", 0.1571, 0.2441, 0.0082], ["H", "2i", 0.1953, 0.3509, 0.3673], ["H", "2i", 0.262, 0.4357, 0.9251], ["H", "2i", 0.2928, 0.2136, 0.5937], ["H", "2i", 0.3619, 0.4301, 0.7067], ["H", "2i", 0.4057, 0.1837, 0.3757], ["H", "2i", 0.4408, 0.5471, 0.9228], ["H", "2i", 0.4602, 0.4597, 0.293], ["Cl", "2i", 0.0254, 0.9086, 0.1999], ["Cl", "2i", 0.0993, 0.5665, 0.1761], ["Cl", "2i", 0.2537, 0.9543, 0.5038], ["Cl", "2i", 0.2585, 0.6236, 0.5246], ["Cl", "2i", 0.4701, 0.153, 0.7988], ["Cl", "2i", 0.4912, 0.827, 0.8823]], "relaxed_in": "r²SCAN+rVV10", "starting_structure": "a measured one from the Crystallography Open Database"}, "ground_state": {"method": "r²SCAN+rVV10", "program": "our DFT code", "energy_above_hull_meV_per_atom": 76, "magnetic_order": "none"}, "notes_on_the_results": {"notes": ["The remaining notes are on the crystal's structure and ground state.", "Its volume ends 5% smaller than in the measured structure from which it began. The calculation leaves out thermal and zero-point expansion.", "The ground state's band edges weren't searched for again with spin–orbit coupling, so its gap with that may be too wide."]}, "run_times": {"this_property": ["Our DFT code, r²SCAN+rVV10 single point with Bader charges (54 atoms, 60 k-points): 49 s on 16 vCPUs (Intel Xeon)."]}}